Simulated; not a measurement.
{"formula": "Mn3PdAl4", "space_group": "Pmmm", "property": "plasma frequency and Fermi velocity", "method": {"name": "r²SCAN", "program": "The DFT code and BoltzTraP2 26.3.1", "known_error": "In our tests on 28 metals, its plasma frequencies missed the measured ones by 13% in the median and were mostly too high, most of all in the magnets Fe and FeSn, at 1.7 and 2.6 times the measured."}, "notes": ["BoltzTraP2 interpolated the bands from 1080 irreducible k-points. The sums over the Fermi surface are at 300 K, without spin–orbit coupling. The plasma frequency is Drude's, unscreened. All electrons are taken to have one mean free path λ, which isn't calculated. Correlations that make electrons heavier are left out.", "These are the figures of the magnetic order that is given, and can change much with that order.", "The remaining notes are on the crystal's structure and ground state.", "r²SCAN can give a metal moments that are too large, or that the real one lacks, and can choose the wrong order.", "r²SCAN's large moments on Mn made several metals' volumes over 5% too large in our tests."], "values": {"plasma_frequency_eV": 2.88, "rms_fermi_velocity_1e5_m_per_s": 3.14, "resistivity_times_mean_free_path_1e-16_ohm_m2": 20.5, "lowest_plasma_frequency_eV": 2.19, "highest_plasma_frequency_eV": 3.35, "resistivity_times_mean_free_path_along_best_axis_1e-16_ohm_m2": 14.1, "resistivity_times_mean_free_path_along_worst_axis_1e-16_ohm_m2": 34.9}, "structure": {"cell": {"a": 3.421, "b": 4.029, "c": 8.098}, "sites": [["Mn", "1a", 0, 0, 0], ["Mn", "2r", 0, 0.5, 0.2443], ["Pd", "1c", 0, 0, 0.5], ["Al", "1f", 0.5, 0.5, 0], ["Al", "1h", 0.5, 0.5, 0.5], ["Al", "2s", 0.5, 0, 0.2483]], "relaxed_in": "r²SCAN", "starting_structure": "a calculated one from the Alexandria database"}, "ground_state": {"method": "r²SCAN", "program": "dft", "energy_above_hull_meV_per_atom": 38, "magnetic_order": "antiferromagnetic"}, "notes_on_the_results": {"notes": ["The plasma frequency is 3.35 eV along b, 2.97 along a and 2.19 along c, with a root mean square of 2.88. On their own k-mesh, these sums have 0.45 states per eV and atom at the Fermi level.", "The resistivity times λ is 14.1 × 10⁻¹⁶ Ω m² along b, 21.2 along a and 34.9 along c, with a harmonic mean of 20.5."]}, "run_times": {"this_property": ["r²SCAN single point with band energies, 9 runs (16 atoms, 360 k-points, spin-polarised): from 22 s (bands at 430 k-points) to 52 s (bands at 360 k-points) on 16 vCPUs (AMD EPYC), summing to 5.0 min.", "BoltzTraP2, band interpolation and Boltzmann transport, 4 runs (16 atoms): from 3 s (16 bands, 168 irreducible k-points) to 11 s (16 bands, 1,080 irreducible k-points) on 4 vCPUs (AMD EPYC), summing to 23 s.", "Together these used 82 vCPU-minutes."]}}